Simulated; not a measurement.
{"film": "amorphous InGaZnO₄", "defect": "one added H", "method": "Plane-wave PAW DFT in VASP 6.6.1, with the potentials In_d, Ga_d_GW, Zn, O and H, at 450 eV, in a periodic amorphous cell of about 72 metal atoms, made self-consistent at the one k-point (¼, ¼, ¼). Each run begins with a rough one in PBEsol, which in a charged cell gives a BRMIX warning, as it starts from neutral atoms. Every run is a single point at a structure that r²SCAN relaxed in our DFT code, in a cell that a learned potential had quenched. A defect's structure is a minimum from a search about one site. It needn't be the lowest there, nor its charge the stable one. The cell has one defect for about 100 O, and a uniform background cancels any charge. Its O are matched to the perfect film's by the least movement, which also names any vacant site, and a distance from the defect is from the nearest of that site and its H. r²SCAN and LAK are meta-GGAs, and HSE06 is a screened hybrid. A quadrupole coupling, as NMR sees it, is C_Q = eQV_zz/h, where V_zz is the largest principal value in size of the electric field gradient at the nucleus, with the atoms at rest and no spin. η is that tensor's asymmetry, from 0 to 1, and near 1 the sign of C_Q means little. Q is 2.85783 for ²H, −25.58 for ¹⁷O, 772 for ¹¹⁵In, 107 for ⁷¹Ga and 122 for ⁶⁷Zn, in mb (Pyykkö, Mol. Phys. 116, 1328, 2018), the last good to 8%. The cores are frozen, so their polarisation is left out. The atoms described are any H, any hydroxyl's O, the nearest metal to any H on metal and, where electrons are trapped, the nearby metal or pair of metals whose spheres gain most s electrons in r²SCAN. Beside an H, those must also match the metals that hold the electrons in our DFT code. If that leaves no O or no metal, the most changed one is added, which is that within 4 Å whose 1s level the defect moves most, up or down. In, Ga and Zn count as bonded to O within 2.65, 2.35 and 2.5 Å, and to H within 2.45, 2.2 and 2.25, and H to O within 1.3.", "film's_making": "The film is modelled by 8 cubic, periodic and stoichiometric cells of 168 atoms, with no surface and no hydrogen of their own. A learned potential cooled each from a melt, at 10 K/ps from 1,900 to 700 K, at no pressure. r²SCAN relaxed the cells to zero pressure, though a cube keeps a shear stress of about 1 GPa, and aged them: it put a vacancy (neutral, and +2) or a proton at each O, or a hydride beside each metal atom, relaxed, undid that and relaxed again, and kept any form that was over 0.04 eV lower with no O–O or metal–metal bond. A wider search can still find lower ones. A sputtered or ALD film isn't made so, and its structure may differ.", "known_errors": "Against PySCF's r²SCAN with all electrons in 11 small molecules, the gradients at In, Ga and Zn were on average 10 to 12% too small with the usual potentials, and 2 to 4% with semicore ones, which free the next s and p shells. With either they were about 4% too small at O, and 3% too large at H. In four cells of amorphous InGaZnO₄, semicore potentials raised In's by 10%, Ga's by 9% and Zn's by 4%. No value here is corrected for that. In five defects' cells with the usual potentials, a cutoff of 600 eV or four k-points moved an element's in r²SCAN by under 1% on average. No larger cell was tried, and no second code has repeated a film.", "lab_check": "Against seven measured couplings of Zn, Ga and O in crystalline oxides and hydroxides, r²SCAN's median miss was 20%, which misses our bar of 15%, LAK's 20% and HSE06's 18%. r²SCAN's were 20 to 26% too small at three Ga, 43% at the one Zn, and up to 17% too large at three O. With semicore potentials, which we tried afterwards, its median miss was 18%. We found none at In or H, or in a film.", "series": "Quadrupole couplings: added H atoms in amorphous InGaZnO₄", "cell": {"name": "cell 3, site 109", "atoms_with_no_defect": "In24 Ga24 Zn24 O96", "side_Å": 12.92, "film's_density_g/cm³": 5.84}, "charge": "−1", "hydrogen_is": "a hydroxyl", "atoms_within_4_Å_of_the_defect_or_described_below,_by_their_numbers_in_this_cell,_xyz_in_Å": "H 168: 0.00 0.00 0.00; O 88: 0.51 0.65 -0.51; O 121: -0.48 -1.69 0.84; Zn 70: -0.90 2.07 -0.82; O 152: -1.57 1.56 1.03; Zn 55: 1.63 1.65 0.90; Ga 37: -0.76 -2.19 -0.93; Ga 47: 1.18 -1.46 1.67; O 117: 1.37 0.26 2.29; O 167: 0.92 -1.90 -1.81; In 23: 1.11 0.14 -2.58; O 103: 2.59 -1.66 0.54; O 109: -2.58 1.25 -1.59; O 138: 0.32 2.24 -2.62; In 16: -3.15 -1.21 -1.09; Zn 50: -3.40 1.11 0.67; Ga 26: -0.95 2.73 2.25; In 22: -2.18 -2.05 2.14; O 153: 2.08 2.99 -0.56; O 108: 3.20 0.48 -2.07; O 119: 0.81 3.23 1.93; Zn 62: 2.33 -2.98 -0.83; O 160: -0.41 -0.85 -3.78; O 154: -0.93 -0.99 3.74", "about_this_form": ["Its H is bonded as at charge +1, and metals nearby trap the two further electrons. Except in Ga-rich films with no In, such forms nearly always lie over their site's form at +1 in HSE06, even with the Fermi level at the conduction edge."], "nuclei": [{"nucleus": "²H of atom 168", "is": "a hydroxyl's H", "neighbours_(and_how_many_O_each_metal_has)": "nearest O at 0.973 and 1.95 Å; its O has Zn at 2.02 Å (5 O), Zn at 2.06 Å (5 O), In at 2.22 Å (6 O)", "C_Q_MHz": {"r²SCAN": 0.264, "LAK": 0.263, "HSE06": 0.266}, "η": {"r²SCAN": 0.04, "LAK": 0.04, "HSE06": 0.04}}, {"nucleus": "¹⁷O of atom 88", "is": "a hydroxyl's O", "neighbours_(and_how_many_O_each_metal_has)": "Zn at 2.02 Å (5 O), Zn at 2.06 Å (5 O), In at 2.22 Å (6 O); H at 0.973 Å", "from_the_defect_Å": 0.97, "in_the_perfect_film": "Ga at 1.88 Å (4 O), Zn at 2.03 Å (5 O), In at 2.12 Å (6 O), Zn at 2.18 Å (5 O)", "moved_from_there_Å": 0.48, "in_the_perfect_film_in_r²SCAN": {"C_Q_MHz": -3.24, "η": 0.75}, "C_Q_MHz": {"r²SCAN": -5.44, "LAK": -5.75, "HSE06": -5.49}, "η": {"r²SCAN": 0.44, "LAK": 0.38, "HSE06": 0.46}}, {"nucleus": "¹¹⁵In of atom 16", "is": "a metal with a share of the trapped electrons", "neighbours": "O at 2.08, 2.21, 2.29 and 2.58 Å; nearest metal Ga at 2.59 Å", "from_the_defect_Å": 3.55, "in_the_perfect_film": "O at 2.05, 2.07, 2.13, 2.18 and 2.20 Å; nearest metal Zn at 3.03 Å", "moved_from_there_Å": 1.0, "s_electrons_gained_in_r²SCAN": 0.21, "in_the_perfect_film_in_r²SCAN": {"C_Q_MHz": 168, "η": 0.73}, "C_Q_MHz": {"r²SCAN": -476, "LAK": -488, "HSE06": -507}, "η": {"r²SCAN": 0.6, "LAK": 0.57, "HSE06": 0.59}}, {"nucleus": "⁷¹Ga of atom 37", "is": "a metal with a share of the trapped electrons", "neighbours": "O at 1.81, 1.86 and 1.92 Å; nearest metal In at 2.59 Å", "from_the_defect_Å": 2.5, "in_the_perfect_film": "O at 1.81, 1.83, 1.88 and 1.91 Å; nearest metal In at 2.94 Å", "moved_from_there_Å": 0.9, "s_electrons_gained_in_r²SCAN": 0.08, "in_the_perfect_film_in_r²SCAN": {"C_Q_MHz": 21.0, "η": 0.61}, "C_Q_MHz": {"r²SCAN": 22.5, "LAK": 22.9, "HSE06": 23.3}, "η": {"r²SCAN": 0.92, "LAK": 0.84, "HSE06": 0.92}}], "other_atoms_within_4_Å": {"columns": "the atom (and its neighbours), its distance from the defect in Å, C_Q in MHz in the perfect film in r²SCAN, the same here in r²SCAN, LAK and HSE06, and η here in r²SCAN", "rows": ["O 121 (InGa2) 1.95 5.84 4.72 4.42 4.92 0.24", "Zn 70 (5 O) 2.40 10.7 15.7 15.9 15.6 0.58", "O 152 (GaZn2) 2.44 4.44 -4.30 -4.09 -4.46 0.93", "Zn 55 (5 O) 2.49 -31.2 -17.0 -17.4 -17.4 0.33", "Ga 47 (4 O) 2.51 11.0 12.1 12.1 12.6 0.44", "O 117 (InGaZn) 2.69 5.25 5.46 5.10 5.64 0.13", "O 167 (In2GaZn) 2.78 -2.24 1.79 1.77 1.77 0.93", "In 23 (6 O) 2.82 -223 130 128 135 0.45", "O 103 (InGaZn) 3.12 5.06 5.31 4.90 5.52 0.34", "O 109 (In2Zn3, was InZn3) 3.28 2.55 2.78 2.56 2.91 0.54", "O 138 (InGa2Zn) 3.46 1.82 2.02 1.92 2.16 0.40", "Zn 50 (5 O) 3.64 40.3 31.2 31.8 31.3 0.66", "Ga 26 (4 O) 3.66 -14.1 -13.1 -13.2 -13.8 0.88", "In 22 (6 O) 3.68 92 -86 -84 -90 0.55", "O 153 (InGa2Zn) 3.68 1.93 -2.62 -2.53 -2.76 0.97", "O 108 (InGa2) 3.84 4.10 4.46 4.20 4.64 0.45", "O 119 (InGaZn2) 3.85 -2.71 -2.89 -2.74 -3.02 0.23", "Zn 62 (4 O) 3.88 13.2 15.2 15.5 15.8 0.69", "O 160 (In3, was In3Zn) 3.89 3.38 4.06 3.75 4.36 0.43", "O 154 (In2Zn2) 3.98 3.11 3.46 3.22 3.64 0.30"]}, "run_times": ["r²SCAN ground state, with core levels and field gradients, in VASP, 2 runs (168 to 169 atoms): 440 to 919 s each on 16 vCPUs (AMD EPYC).", "LAK ground state, with core levels and field gradients, in VASP (169 atoms): 881 s on 16 vCPUs (AMD EPYC).", "HSE06 ground state, with core levels and field gradients, in VASP (169 atoms): 2,995 s on 16 vCPUs (Intel Xeon)."]}